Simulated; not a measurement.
{"formula": "CeNF", "space_group": "P4/nmm", "property": "band gap", "method": {"name": "HSE06, without phonons or spin–orbit coupling, but for the values that name the coupling", "program": "dft", "known_error": "In our three tests on gaps that end in an empty f level, HSE06 without spin–orbit coupling lay 0 to 1.1 eV above the measured optical gap."}, "notes": ["HSE06's band edges were sought on its k-mesh, at points where the ground state's bands lie at or near their edges, and where its own levels pointed to a narrower gap. So a place that symmetry doesn't fix is usually taken from those bands, and is only rough.", "Coordinates of k are in the reciprocal axes of the conventional cell."], "values": {"band_gap_eV": 2.49, "gap_type": "indirect", "valence_top_at": "near k = (0.29, 0.29, 0.5)", "conduction_bottom_at": "R", "least_direct_gap_eV": 2.56, "least_direct_gap_at": "near k = (0.29, 0.29, 0.4)", "band_gap_with_spin_orbit_eV": 2.39}, "structure": {"origin_choice": 2, "cell": {"a": 3.922, "c": 5.708}, "sites": [["Ce", "2c", 0.25, 0.25, 0.206], ["N", "2a", 0.75, 0.25, 0], ["F", "2b", 0.75, 0.25, 0.5]], "relaxed_in": "r²SCAN", "starting_structure": "a calculated one, made by putting other elements into a structure from the Materials Project or the Crystallography Open Database and relaxing it with the learned potential PET-OMat"}, "ground_state": {"method": "r²SCAN", "program": "dft", "energy_above_hull_meV_per_atom": 0, "band_gap_eV": 1.4, "magnetic_order": "none"}, "notes_on_the_results": {"notes": ["The gap with spin–orbit coupling is HSE06's, less the 0.10 eV that the coupling takes from the gap in r²SCAN on this structure."]}, "run_times": {"this_property": ["HSE06 single point with band energies (6 atoms, 245 k-points, bands at 10 k-points): 79 s on 16 vCPUs (AMD EPYC).", "r²SCAN+SOC single point with band energies (6 atoms, 96 k-points, with a search for the band edges over many further k-points): 5 s on 16 vCPUs (AMD EPYC).", "Together these used 22 vCPU-minutes.", "Of these, the runs added for a study of the band edges with spin–orbit coupling (methods run: r²SCAN+SOC) used 80 vCPU-seconds.", "A calculation may also rest on runs that weren't added for it."]}}